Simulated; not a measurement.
{"formula": "ZnP2", "space_group": "P2_1/c", "property": "point defect", "of": {"defect": "P vacancy", "site": ["P", "4e", 0.3756, 0.573, 0.7165]}, "method": {"name": "r²SCAN supercell at one k-point, searched from several starting structures in PBEsol, corrected for its size, and set against HSE06's band edges, with the energies of the states that are stable or nearly so from a larger supercell of 96 atoms", "program": "VASP 6.6.1, with our DFT code for the band edges and the permittivity, and pydefect 0.10.1 for the correction", "known_error": "This sort of defect wasn't checked systematically, but donors' levels deeper than 0.1 eV were 0.4 eV from measured ones on average, and anion vacancies' 0.6 eV; formation energies were 0.5 eV off for Schottky and Frenkel pairs, nearly all in halides, and a like calculation of neutral oxygen vacancies was 0.8 eV off; those tests had no larger supercell."}, "notes": ["An element's sites are numbered in the order in which the structure lists them."], "caution": "Some of these results are doubtful; see the notes after them.", "values": {"host_band_gap_eV": 1.45, "stable_charges": null, "transition_levels": [{"charges": "+1/0", "above_valence_band_eV": null, "below_conduction_band_eV": null}], "formation_energy_with_fermi_level_at_valence_band_top_eV": {"+1": null, "0": 2.15}, "formation_energy_with_fermi_level_in_mid_gap_eV": 2.15, "growth_for_these_energies": {"favours_the_defect": "most", "chemical_potentials_from_elements_at_0_K_eV": {"P": -0.4}, "in_equilibrium_with": ["solid Zn₃P₂ from the Materials Project"]}, "opposite_growth": {"chemical_potentials_from_elements_at_0_K_eV": {"P": 0.0}, "in_equilibrium_with": ["elemental P"], "adds_to_formation_energy_eV": 0.4}, "unpaired_electrons": {"+1": 0, "0": 1}}, "structure": {"cell": {"a": 8.811, "b": 7.264, "c": 7.533, "beta": 102.34}, "sites": [["Zn", "4e", 0.082, 0.2471, 0.3945], ["Zn", "4e", 0.3923, 0.5962, 0.2243], ["P", "4e", 0.0766, 0.744, 0.8948], ["P", "4e", 0.2351, 0.5191, 0.44], ["P", "4e", 0.242, 0.5157, 0.9282], ["P", "4e", 0.3756, 0.573, 0.7165]], "relaxed_in": "r²SCAN", "starting_structure": "a calculated one from the Materials Project"}, "ground_state": {"method": "r²SCAN", "program": "our DFT code", "energy_above_hull_meV_per_atom": 0, "magnetic_order": "none"}, "notes_on_the_results": {"notes": ["Charges from +3 to −1 were calculated, in a supercell of 48 atoms whose images lie 10.3 Å apart. There, at one mean-value k-point, away from Γ, VASP relaxed 49 defect structures with PBEsol, and then, with r²SCAN, the best at each charge that the defect held. A relaxation stops, often at its first step in the second functional, once it is predicted to gain under 4 meV more in the first or 8 meV in the second, and that gain is counted. One that runs out of steps may have up to 50 meV left. The size correction (after Kumagai and Oba) uses a static permittivity of 9.7 to 10.9 by axis. Each of three sites of P had its own search through the charges. The numbers here are for the site P4, on which the defect costs least in r²SCAN, to within 0.1 eV, in mid-gap. Of the four sites that P has, only three were calculated.", "Aligned by the mean electrostatic potential, HSE06's valence-band top lies 0.29 eV below r²SCAN's, and its conduction-band bottom 0.17 eV above r²SCAN's, whose gap is 0.98 eV with the supercell's settings. Unless it is said below, a deep level stays put while those edges move, so its depth changes by that edge's shift.", "With r²SCAN, VASP also relaxed the states that are stable or nearly so in a larger supercell, of 96 atoms whose images lie 12.6 Å apart, and corrected them likewise. That changed their energies by +0.08 eV at +1, +0.05 eV at 0 and +0.07 eV at −1. The results include those changes, while the structures, the relaxation that follows a capture and any other state's energy are the first cell's. Counting from the valence-band top, the first cell alone gave (+1/0) at 0.63 eV. Not all of that is settled.", "At a charge of +1, its 2 nearest P (at first 2.22 Å away) move about 0.1 Å inwards, and its 2 nearest Zn (at first 2.35 to 2.41 Å away) move by 0.2 to 0.4 Å outwards. At a charge of 0, with one unpaired electron and 44% of the atoms' spin on two P, its 2 nearest P (at first 2.22 Å away) move about 0.1 Å inwards, and its 2 nearest Zn (at first 2.35 to 2.41 Å away) move by 0.1 to 0.4 Å outwards.", "The following capture's numbers are only for information, and aren't settled, since the energy of one of its two charges isn't. At a charge of +1 the defect can capture an electron from the conduction-band bottom, which frees 0.84 eV. The atoms then move, by 1.1 amu^½ Å in mass-weighted distance, and give 0.09 eV to phonons, so the emission peaks at 0.76 eV. They relax too little within the cell for the phonons' energy to be told from noise, but by a classical estimate the band is 0.16 eV wide at half its height at 300 K. As it came, that energy is 40 meV, for a Huang–Rhys factor of 2.2, which is only for information. The two states' parabolas cross 1.6 eV up, which is the classical barrier to capture without light. Any error in HSE06's gap passes into these energies. With so little relaxation the barrier can't be told from noise either. In our tests in GaN, this method's emission peaks were 0.15 to 0.9 eV too low.", "The levels on the other sites are only for information, and are from r²SCAN's energies in the first supercell, counted from HSE06's valence-band top. On P1 it costs 0.06 eV less in mid-gap, and has (+1/−1) at 0.49 eV. On P3 it costs 0.30 eV more in mid-gap, and has (+1/0) at 0.62 eV; (0/−1) at 0.77 eV. Another site is within 0.1 eV of the cheapest somewhere in the gap, and its acceptor level may differ from the reported site's by over 0.25 eV, so the real crystal may have both sites' levels.", "This method gives each carrier all of its band edge's move from r²SCAN to HSE06, or none of it, though a carrier may really take a part. Carriers that several atoms near the defect share, or that spread widely only in the larger supercell, are given none, which may leave the calculated state too low at a charge of +1. Carriers in a wide orbital are given all of it, which raises the calculated state by 0.3 eV at a charge of −1, and may be too much. So the energy at a charge of +1 or −1 turns on that, and isn't settled. That leaves the list of stable charges and the level (+1/0) unsettled.", "A separate search, for the crystal's doping limits, found this defect lower in the first supercell, with a formation energy at the valence-band top of 2.76 eV at a charge of −1, 4.24 eV at −2 and 6.05 eV at −3, though perhaps on another site. So a stable charge or a level may be missing or wrong here.", "These numbers aren't settled, and are only for information. The charges that came out stable are +1 and 0. With the Fermi level at the valence-band top, the formation energy came out at 1.55 eV at a charge of +1 and 3.62 eV at −1. Counted from the valence-band top, the runs put the level (+1/0) at 0.60 eV.", "Another form of this crystal is 1 meV per atom lower, so this one may be unstable to a distortion that this supercell can't hold.", "The remaining notes are on the crystal's structure and ground state.", "At its size, the gap in r²SCAN is typically 20 to 40% too narrow, by our tests, and can be under half the real one."]}, "run_times": {"this_property": ["Our DFT code, r²SCAN single point (24 atoms, 24 k-points): 12 s on 4 vCPUs (AMD EPYC).", "Our DFT code, HSE06 single point with band energies (24 atoms, 36 k-points, bands at 2 k-points): 2.0 min on 32 vCPUs (AMD EPYC).", "Our DFT code, r²SCAN single point with band energies (24 atoms, 40 k-points, bands at 4 k-points): 10 s on 16 vCPUs (AMD EPYC).", "Our DFT code, r²SCAN DFPT Γ-point phonons, permittivity and Born charges with their ground state (24 atoms, 54 k-points, 250-point k-mesh for the density and further k-points of its own for the field's response): 8.6 min on 16 vCPUs (AMD EPYC).", "pydefect, finite-size charge corrections, 53 runs: 2 to 3 s each on 4 vCPUs, summing to 2.1 min.", "Its runs, timed or not, include those on the perfect crystal, and any on an element, but not those behind its hull of competing phases."]}}